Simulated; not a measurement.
{"formula": "C4H20MnN2O10S2", "space_group": "P-1", "property": "infrared spectrum", "method": {"name": "r²SCAN+U+rVV10 (U = 1.7 eV on Mn), from the harmonic vibrations at Γ and the Born charges, with those charges from Berry phases, and with the electronic permittivity in HSE06", "program": "dft", "known_error": "In our tests of r²SCAN on 200 measured infrared and Raman lines of 41 crystals, half of the frequencies were within 1.6% and nine in ten within 7%, soft ones worst, but no intensity was compared with a measurement; none of those tests was on a magnet."}, "notes": ["In our tests HSE06's electronic permittivity was 5% below the measured one in MnO, and 7 to 25% below PBEsol+U's in four oxides.", "By symmetry, the optical modes are 57Ag, seen in Raman spectra alone; and 57Au, seen in infrared spectra alone.", "Only a few kinds of bond are examined in naming a mode's motion, so it may also stretch others.", "The lines are at their harmonic, transverse frequencies. Stability away from Γ wasn't calculated. Intensities are areas, averaged over directions and for a mole of the formula as it's written. A relative one has the largest as 100, and is null where symmetry forbids the line. Only the main shares of the kinetic energy are given.", "Harmonic stretches of bonds to H lie several per cent above the real ones.", "The remaining notes are on the crystal's structure and ground state.", "In our tests on oxides of divalent Mn or Ni, the gap in r²SCAN with a U was mostly too narrow, by up to 1.8 eV.", "r²SCAN+U+rVV10 can choose the wrong magnetic order, or give one to a crystal that really has none."], "caution": "Some of these results are doubtful; see the notes after them.", "values": {"infrared_active_lines": 57, "strongest_line_cm-1": 2916, "its_intensity_km_per_mol": 4321, "total_intensity_km_per_mol": 30714, "highest_polar_longitudinal_frequency_cm-1": 3503, "lines": [{"frequency_cm-1": 47, "symmetry": "Ag", "relative_intensity": null, "raman_active": true, "kinetic_energy": "O 50%, C 21%"}, {"frequency_cm-1": 77, "symmetry": "Au", "relative_intensity": 0, "raman_active": false, "kinetic_energy": "C 34%, N 20%, O 19%", "motion": "shifts C₄H₁₂N₂ groups"}, {"frequency_cm-1": 87, "symmetry": "Ag", "relative_intensity": null, "raman_active": true, "kinetic_energy": "C 33%, O 32%, H 16%", "motion": "turns C₄H₁₂N₂ groups"}, {"frequency_cm-1": 101, "symmetry": "Ag", "relative_intensity": null, "raman_active": true, "kinetic_energy": "O 67%, S 17%"}, {"frequency_cm-1": 106, "symmetry": "Au", "relative_intensity": 0, "raman_active": false, "kinetic_energy": "O 44%, C 25%"}, {"frequency_cm-1": 113, "symmetry": "Ag", "relative_intensity": null, "raman_active": true, "kinetic_energy": "C 39%, O 21%, H 20%", "motion": "turns C₄H₁₂N₂ groups"}, {"frequency_cm-1": 122, "symmetry": "Au", "relative_intensity": 0, "raman_active": false, "kinetic_energy": "O 68%"}, {"frequency_cm-1": 124, "symmetry": "Ag", "relative_intensity": null, "raman_active": true, "kinetic_energy": "O 65%"}, {"frequency_cm-1": 130, "symmetry": "Au", "relative_intensity": 1, "raman_active": false, "kinetic_energy": "O 81%"}, {"frequency_cm-1": 137, "symmetry": "Au", "relative_intensity": 0, "raman_active": false, "kinetic_energy": "O 58%, Mn 24%"}, {"frequency_cm-1": 139, "symmetry": "Ag", "relative_intensity": null, "raman_active": true, "kinetic_energy": "O 80%, S 16%"}, {"frequency_cm-1": 149, "symmetry": "Ag", "relative_intensity": null, "raman_active": true, "kinetic_energy": "O 75%", "motion": "shifts H₂O groups"}, {"frequency_cm-1": 149, "symmetry": "Au", "relative_intensity": 2, "raman_active": false, "kinetic_energy": "O 56%, Mn 31%"}, {"frequency_cm-1": 158, "symmetry": "Ag", "relative_intensity": null, "raman_active": true, "kinetic_energy": "O 85%", "motion": "turns SO₃ groups"}, {"frequency_cm-1": 159, "symmetry": "Au", "relative_intensity": 0, "raman_active": false, "kinetic_energy": "O 52%, Mn 24%"}, {"frequency_cm-1": 167, "symmetry": "Au", "relative_intensity": 3, "raman_active": false, "kinetic_energy": "O 54%"}, {"frequency_cm-1": 169, "symmetry": "Ag", "relative_intensity": null, "raman_active": true, "kinetic_energy": "O 51%, N 16%"}, {"frequency_cm-1": 174, "symmetry": "Ag", "relative_intensity": null, "raman_active": true, "kinetic_energy": "O 78%"}, {"frequency_cm-1": 187, "symmetry": "Au", "relative_intensity": 0, "raman_active": false, "kinetic_energy": "O 65%", "motion": "shifts H₂O groups"}, {"frequency_cm-1": 202, "symmetry": "Au", "relative_intensity": 4, "raman_active": false, "kinetic_energy": "Mn 45%, O 22%, C 18%"}, {"frequency_cm-1": 218, "symmetry": "Ag", "relative_intensity": null, "raman_active": true, "kinetic_energy": "O 91%"}, {"frequency_cm-1": 234, "symmetry": "Au", "relative_intensity": 7, "raman_active": false, "kinetic_energy": "O 45%, Mn 41%"}, {"frequency_cm-1": 238, "symmetry": "Ag", "relative_intensity": null, "raman_active": true, "kinetic_energy": "O 69%"}, {"frequency_cm-1": 239, "symmetry": "Au", "relative_intensity": 3, "raman_active": false, "kinetic_energy": "O 73%"}, {"frequency_cm-1": 246, "symmetry": "Ag", "relative_intensity": null, "raman_active": true, "kinetic_energy": "O 62%"}, {"frequency_cm-1": 250, "symmetry": "Au", "relative_intensity": 4, "raman_active": false, "kinetic_energy": "O 67%"}, {"frequency_cm-1": 270, "symmetry": "Au", "relative_intensity": 2, "raman_active": false, "kinetic_energy": "H 40%, C 31%, O 24%", "motion": "bends C₄H₁₂N₂ groups"}, {"frequency_cm-1": 310, "symmetry": "Au", "relative_intensity": 3, "raman_active": false, "kinetic_energy": "O 79%", "motion": "shifts H₂O groups"}, {"frequency_cm-1": 320, "symmetry": "Ag", "relative_intensity": null, "raman_active": true, "kinetic_energy": "O 88%", "motion": "shifts H₂O groups"}, {"frequency_cm-1": 334, "symmetry": "Au", "relative_intensity": 2, "raman_active": false, "kinetic_energy": "H 40%, N 36%, C 15%", "motion": "bends C₄H₁₂N₂ groups"}, {"frequency_cm-1": 355, "symmetry": "Ag", "relative_intensity": null, "raman_active": true, "kinetic_energy": "O 90%", "motion": "shifts H₂O groups"}, {"frequency_cm-1": 387, "symmetry": "Au", "relative_intensity": 1, "raman_active": false, "kinetic_energy": "O 70%, Mn 22%", "motion": "shifts H₂O groups"}, {"frequency_cm-1": 432, "symmetry": "Ag", "relative_intensity": null, "raman_active": true, "kinetic_energy": "H 50%, C 28%, N 19%", "motion": "bends C₄H₁₂N₂ groups"}, {"frequency_cm-1": 466, "symmetry": "Ag", "relative_intensity": null, "raman_active": true, "kinetic_energy": "C 58%, H 30%", "motion": "bends C₄H₁₂N₂ groups"}, {"frequency_cm-1": 474, "symmetry": "Ag", "relative_intensity": null, "raman_active": true, "kinetic_energy": "N 38%, O 22%, C 19%", "motion": "bends C₄H₁₂N₂ groups"}, {"frequency_cm-1": 476, "symmetry": "Au", "relative_intensity": 2, "raman_active": false, "kinetic_energy": "O 84%", "motion": "bends SO₃ groups"}, {"frequency_cm-1": 480, "symmetry": "Ag", "relative_intensity": null, "raman_active": true, "kinetic_energy": "O 69%", "motion": "bends SO₃ groups"}, {"frequency_cm-1": 495, "symmetry": "Ag", "relative_intensity": null, "raman_active": true, "kinetic_energy": "O 79%", "motion": "bends SO₃ groups"}, {"frequency_cm-1": 501, "symmetry": "Au", "relative_intensity": 2, "raman_active": false, "kinetic_energy": "O 82%", "motion": "bends SO₃ groups"}, {"frequency_cm-1": 590, "symmetry": "Au", "relative_intensity": 4, "raman_active": false, "kinetic_energy": "H 65%, C 16%", "motion": "bends C₄H₁₂N₂ groups"}, {"frequency_cm-1": 610, "symmetry": "Au", "relative_intensity": 5, "raman_active": false, "kinetic_energy": "H 79%", "motion": "turns H₂O groups"}, {"frequency_cm-1": 619, "symmetry": "Ag", "relative_intensity": null, "raman_active": true, "kinetic_energy": "O 46%, H 33%, S 21%", "motion": "bends SO₃ groups"}, {"frequency_cm-1": 624, "symmetry": "Au", "relative_intensity": 10, "raman_active": false, "kinetic_energy": "O 46%, H 31%, S 18%", "motion": "bends SO₃ groups"}, {"frequency_cm-1": 631, "symmetry": "Ag", "relative_intensity": null, "raman_active": true, "kinetic_energy": "H 81%, O 16%", "motion": "turns H₂O groups"}, {"frequency_cm-1": 663, "symmetry": "Ag", "relative_intensity": null, "raman_active": true, "kinetic_energy": "H 77%, O 16%", "motion": "turns H₂O groups"}, {"frequency_cm-1": 665, "symmetry": "Au", "relative_intensity": 6, "raman_active": false, "kinetic_energy": "H 79%", "motion": "turns H₂O groups"}, {"frequency_cm-1": 705, "symmetry": "Au", "relative_intensity": 8, "raman_active": false, "kinetic_energy": "H 92%", "motion": "turns H₂O groups"}, {"frequency_cm-1": 709, "symmetry": "Ag", "relative_intensity": null, "raman_active": true, "kinetic_energy": "H 95%", "motion": "turns H₂O groups"}, {"frequency_cm-1": 753, "symmetry": "Ag", "relative_intensity": null, "raman_active": true, "kinetic_energy": "H 89%", "motion": "turns H₂O groups"}, {"frequency_cm-1": 756, "symmetry": "Au", "relative_intensity": 6, "raman_active": false, "kinetic_energy": "H 94%", "motion": "turns H₂O groups"}, {"frequency_cm-1": 836, "symmetry": "Ag", "relative_intensity": null, "raman_active": true, "kinetic_energy": "C 40%, H 39%, N 18%"}, {"frequency_cm-1": 838, "symmetry": "Ag", "relative_intensity": null, "raman_active": true, "kinetic_energy": "H 44%, C 34%"}, {"frequency_cm-1": 856, "symmetry": "Au", "relative_intensity": 13, "raman_active": false, "kinetic_energy": "H 40%, O 31%, S 22%"}, {"frequency_cm-1": 861, "symmetry": "Ag", "relative_intensity": null, "raman_active": true, "kinetic_energy": "H 60%, O 21%"}, {"frequency_cm-1": 870, "symmetry": "Au", "relative_intensity": 29, "raman_active": false, "kinetic_energy": "H 45%, O 30%, S 18%"}, {"frequency_cm-1": 877, "symmetry": "Ag", "relative_intensity": null, "raman_active": true, "kinetic_energy": "O 44%, S 28%, H 25%", "motion": "stretches S–O antisymmetrically"}, {"frequency_cm-1": 878, "symmetry": "Au", "relative_intensity": 37, "raman_active": false, "kinetic_energy": "H 60%, O 25%", "motion": "turns H₂O groups"}, {"frequency_cm-1": 890, "symmetry": "Au", "relative_intensity": 9, "raman_active": false, "kinetic_energy": "C 29%, N 26%, H 26%"}, {"frequency_cm-1": 890, "symmetry": "Ag", "relative_intensity": null, "raman_active": true, "kinetic_energy": "H 41%, O 38%, S 20%", "motion": "stretches S–O antisymmetrically"}, {"frequency_cm-1": 905, "symmetry": "Au", "relative_intensity": 5, "raman_active": false, "kinetic_energy": "C 35%, H 34%, N 17%"}, {"frequency_cm-1": 911, "symmetry": "Ag", "relative_intensity": null, "raman_active": true, "kinetic_energy": "H 67%, O 21%", "motion": "turns H₂O groups"}, {"frequency_cm-1": 914, "symmetry": "Au", "relative_intensity": 11, "raman_active": false, "kinetic_energy": "H 47%, O 25%"}, {"frequency_cm-1": 946, "symmetry": "Ag", "relative_intensity": null, "raman_active": true, "kinetic_energy": "H 64%, C 20%", "motion": "bends C₄H₁₂N₂ groups"}, {"frequency_cm-1": 951, "symmetry": "Au", "relative_intensity": 5, "raman_active": false, "kinetic_energy": "O 61%, S 23%, H 15%", "motion": "stretches S–O symmetrically"}, {"frequency_cm-1": 969, "symmetry": "Ag", "relative_intensity": null, "raman_active": true, "kinetic_energy": "O 60%, S 22%, H 18%", "motion": "stretches S–O symmetrically"}, {"frequency_cm-1": 992, "symmetry": "Au", "relative_intensity": 2, "raman_active": false, "kinetic_energy": "H 73%, C 20%", "motion": "bends C₄H₁₂N₂ groups"}, {"frequency_cm-1": 1024, "symmetry": "Au", "relative_intensity": 1, "raman_active": false, "kinetic_energy": "H 64%, C 34%", "motion": "bends C₄H₁₂N₂ groups"}, {"frequency_cm-1": 1052, "symmetry": "Ag", "relative_intensity": null, "raman_active": true, "kinetic_energy": "H 50%, C 41%"}, {"frequency_cm-1": 1081, "symmetry": "Ag", "relative_intensity": null, "raman_active": true, "kinetic_energy": "C 40%, N 32%, H 26%", "motion": "stretches C–N antisymmetrically"}, {"frequency_cm-1": 1095, "symmetry": "Au", "relative_intensity": 0, "raman_active": false, "kinetic_energy": "C 56%, N 23%, H 20%"}, {"frequency_cm-1": 1104, "symmetry": "Au", "relative_intensity": 1, "raman_active": false, "kinetic_energy": "H 48%, C 32%, N 19%", "motion": "bends C₄H₁₂N₂ groups"}, {"frequency_cm-1": 1183, "symmetry": "Ag", "relative_intensity": null, "raman_active": true, "kinetic_energy": "H 98%", "motion": "bends C₄H₁₂N₂ groups"}, {"frequency_cm-1": 1232, "symmetry": "Ag", "relative_intensity": null, "raman_active": true, "kinetic_energy": "H 49%, C 37%", "motion": "bends C₄H₁₂N₂ groups"}, {"frequency_cm-1": 1244, "symmetry": "Au", "relative_intensity": 0, "raman_active": false, "kinetic_energy": "H 93%", "motion": "bends C₄H₁₂N₂ groups"}, {"frequency_cm-1": 1339, "symmetry": "Au", "relative_intensity": 0, "raman_active": false, "kinetic_energy": "H 80%", "motion": "bends C₄H₁₂N₂ groups"}, {"frequency_cm-1": 1347, "symmetry": "Ag", "relative_intensity": null, "raman_active": true, "kinetic_energy": "H 82%, C 16%", "motion": "bends C₄H₁₂N₂ groups"}, {"frequency_cm-1": 1356, "symmetry": "Ag", "relative_intensity": null, "raman_active": true, "kinetic_energy": "H 81%", "motion": "bends C₄H₁₂N₂ groups"}, {"frequency_cm-1": 1371, "symmetry": "Au", "relative_intensity": 0, "raman_active": false, "kinetic_energy": "H 83%", "motion": "bends C₄H₁₂N₂ groups"}, {"frequency_cm-1": 1411, "symmetry": "Au", "relative_intensity": 0, "raman_active": false, "kinetic_energy": "H 73%, C 24%", "motion": "bends C₄H₁₂N₂ groups"}, {"frequency_cm-1": 1431, "symmetry": "Ag", "relative_intensity": null, "raman_active": true, "kinetic_energy": "H 71%, C 27%", "motion": "bends C₄H₁₂N₂ groups"}, {"frequency_cm-1": 1453, "symmetry": "Ag", "relative_intensity": null, "raman_active": true, "kinetic_energy": "H 86%", "motion": "bends C₄H₁₂N₂ groups"}, {"frequency_cm-1": 1462, "symmetry": "Ag", "relative_intensity": null, "raman_active": true, "kinetic_energy": "H 95%", "motion": "bends C₄H₁₂N₂ groups"}, {"frequency_cm-1": 1465, "symmetry": "Au", "relative_intensity": 1, "raman_active": false, "kinetic_energy": "H 86%", "motion": "bends C₄H₁₂N₂ groups"}, {"frequency_cm-1": 1479, "symmetry": "Au", "relative_intensity": 0, "raman_active": false, "kinetic_energy": "H 92%", "motion": "bends C₄H₁₂N₂ groups"}, {"frequency_cm-1": 1484, "symmetry": "Au", "relative_intensity": 1, "raman_active": false, "kinetic_energy": "H 90%", "motion": "bends C₄H₁₂N₂ groups"}, {"frequency_cm-1": 1488, "symmetry": "Ag", "relative_intensity": null, "raman_active": true, "kinetic_energy": "H 89%", "motion": "bends C₄H₁₂N₂ groups"}, {"frequency_cm-1": 1511, "symmetry": "Au", "relative_intensity": 5, "raman_active": false, "kinetic_energy": "H 76%, N 16%", "motion": "bends C₄H₁₂N₂ groups"}, {"frequency_cm-1": 1519, "symmetry": "Ag", "relative_intensity": null, "raman_active": true, "kinetic_energy": "H 83%", "motion": "bends C₄H₁₂N₂ groups"}, {"frequency_cm-1": 1655, "symmetry": "Au", "relative_intensity": 4, "raman_active": false, "kinetic_energy": "H 94%", "motion": "bends H₂O groups"}, {"frequency_cm-1": 1656, "symmetry": "Ag", "relative_intensity": null, "raman_active": true, "kinetic_energy": "H 94%", "motion": "bends H₂O groups"}, {"frequency_cm-1": 1670, "symmetry": "Au", "relative_intensity": 8, "raman_active": false, "kinetic_energy": "H 95%"}, {"frequency_cm-1": 1674, "symmetry": "Ag", "relative_intensity": null, "raman_active": true, "kinetic_energy": "H 95%"}, {"frequency_cm-1": 1684, "symmetry": "Ag", "relative_intensity": null, "raman_active": true, "kinetic_energy": "H 95%"}, {"frequency_cm-1": 1684, "symmetry": "Au", "relative_intensity": 2, "raman_active": false, "kinetic_energy": "H 95%", "motion": "bends H₂O groups"}, {"frequency_cm-1": 2847, "symmetry": "Au", "relative_intensity": 96, "raman_active": false, "kinetic_energy": "H 90%", "motion": "stretches N–H antisymmetrically"}, {"frequency_cm-1": 2850, "symmetry": "Ag", "relative_intensity": null, "raman_active": true, "kinetic_energy": "H 90%", "motion": "stretches N–H antisymmetrically"}, {"frequency_cm-1": 2916, "symmetry": "Au", "relative_intensity": 100, "raman_active": false, "kinetic_energy": "H 94%", "motion": "stretches N–H symmetrically"}, {"frequency_cm-1": 2945, "symmetry": "Ag", "relative_intensity": null, "raman_active": true, "kinetic_energy": "H 95%", "motion": "stretches N–H symmetrically"}, {"frequency_cm-1": 3049, "symmetry": "Au", "relative_intensity": 0, "raman_active": false, "kinetic_energy": "H 94%", "motion": "stretches C–H symmetrically"}, {"frequency_cm-1": 3051, "symmetry": "Ag", "relative_intensity": null, "raman_active": true, "kinetic_energy": "H 94%", "motion": "stretches C–H symmetrically"}, {"frequency_cm-1": 3066, "symmetry": "Ag", "relative_intensity": null, "raman_active": true, "kinetic_energy": "H 94%", "motion": "stretches C–H symmetrically"}, {"frequency_cm-1": 3069, "symmetry": "Au", "relative_intensity": 0, "raman_active": false, "kinetic_energy": "H 94%", "motion": "stretches C–H symmetrically"}, {"frequency_cm-1": 3126, "symmetry": "Ag", "relative_intensity": null, "raman_active": true, "kinetic_energy": "H 91%", "motion": "stretches C–H antisymmetrically"}, {"frequency_cm-1": 3126, "symmetry": "Au", "relative_intensity": 3, "raman_active": false, "kinetic_energy": "H 91%", "motion": "stretches C–H antisymmetrically"}, {"frequency_cm-1": 3138, "symmetry": "Au", "relative_intensity": 8, "raman_active": false, "kinetic_energy": "H 91%", "motion": "stretches C–H antisymmetrically"}, {"frequency_cm-1": 3139, "symmetry": "Ag", "relative_intensity": null, "raman_active": true, "kinetic_energy": "H 91%", "motion": "stretches C–H antisymmetrically"}, {"frequency_cm-1": 3152, "symmetry": "Au", "relative_intensity": 75, "raman_active": false, "kinetic_energy": "H 93%", "motion": "stretches O–H"}, {"frequency_cm-1": 3153, "symmetry": "Ag", "relative_intensity": null, "raman_active": true, "kinetic_energy": "H 94%", "motion": "stretches O–H"}, {"frequency_cm-1": 3363, "symmetry": "Au", "relative_intensity": 90, "raman_active": false, "kinetic_energy": "H 94%", "motion": "stretches O–H"}, {"frequency_cm-1": 3370, "symmetry": "Ag", "relative_intensity": null, "raman_active": true, "kinetic_energy": "H 93%", "motion": "stretches O–H"}, {"frequency_cm-1": 3389, "symmetry": "Au", "relative_intensity": 29, "raman_active": false, "kinetic_energy": "H 94%", "motion": "stretches O–H"}, {"frequency_cm-1": 3389, "symmetry": "Ag", "relative_intensity": null, "raman_active": true, "kinetic_energy": "H 94%", "motion": "stretches O–H"}, {"frequency_cm-1": 3455, "symmetry": "Ag", "relative_intensity": null, "raman_active": true, "kinetic_energy": "H 94%", "motion": "stretches O–H"}, {"frequency_cm-1": 3459, "symmetry": "Au", "relative_intensity": 93, "raman_active": false, "kinetic_energy": "H 94%", "motion": "stretches O–H"}]}, "structure": {"cell": {"a": 5.413, "b": 6.613, "c": 9.799, "alpha": 106.69, "beta": 96.28, "gamma": 100.02}, "sites": [["N", "2i", 0.0968, 0.9025, 0.3734], ["H", "2i", 0.0165, 0.3871, 0.5798], ["H", "2i", 0.0588, 0.1279, 0.7097], ["H", "2i", 0.1019, 0.6489, 0.8029], ["H", "2i", 0.1693, 0.4544, 0.1652], ["H", "2i", 0.2149, 0.8146, 0.5558], ["H", "2i", 0.2006, 0.2166, 0.3611], ["H", "2i", 0.2403, 0.8447, 0.3199], ["H", "2i", 0.3465, 0.1773, 0.5213], ["H", "2i", 0.4383, 0.5222, 0.7478], ["H", "2i", 0.467, 0.7713, 0.7767], ["Mn", "1a", 0, 0, 0], ["C", "2i", 0.0407, 0.785, 0.4787], ["C", "2i", 0.17, 0.1403, 0.4445], ["O", "2i", 0.0509, 0.3188, 0.1551], ["O", "2i", 0.2376, 0.1131, 0.857], ["O", "2i", 0.3423, 0.9726, 0.129], ["O", "2i", 0.3565, 0.6299, 0.7213], ["O", "2i", 0.4217, 0.688, 0.2248], ["S", "2i", 0.4767, 0.7813, 0.1004]], "relaxed_in": "r²SCAN+U+rVV10 (U = 1.7 eV on Mn)", "starting_structure": "a measured one from the Crystallography Open Database"}, "ground_state": {"method": "r²SCAN+U+rVV10", "program": "dft", "energy_above_hull_meV_per_atom": 105, "magnetic_order": "antiferromagnetic"}, "notes_on_the_results": {"notes": ["The second strongest line, at 2847 cm⁻¹, is 96% as strong as the strongest, so a small error could make them change places.", "The Born charges, as means over directions and each element's atoms, are −0.76 for N, 0.42 for H, 2.46 for Mn, 0.26 for C, −1.50 for O and 2.36 for S. A line's dipole needn't follow from the mean Born charges, since their principal values run from −1.07 to −0.34 for N, from −0.06 to 1.53 for H, from −0.07 to 0.63 for C, from −2.84 to −0.72 for O and from 1.20 to 2.99 for S.", "The lowest vibration at Γ, at 47 cm⁻¹, is too near zero to tell whether the crystal would distort."]}, "run_times": {"this_property": ["r²SCAN+U+rVV10 finite-difference Γ-point phonons with their ground state (78 atoms, 16 k-points, spin-polarised): 23 min on 16 vCPUs (AMD EPYC).", "r²SCAN+U+rVV10 single point with Berry-phase polarisation, 118 runs (78 atoms, 36 k-points, spin-polarised): 33 s to 2.3 min each on 16 vCPUs, summing to 2.1 h.", "HSE06 single point (78 atoms, 6 k-points, spin-polarised): 1.7 min on 16 vCPUs (Intel Xeon).", "HSE06 DFPT permittivity and Born charges with their ground state (78 atoms, 6 k-points, further k-points of its own for the field's response, spin-polarised): 4.6 min on 32 vCPUs (AMD EPYC).", "Together these used 43 vCPU-hours."]}}